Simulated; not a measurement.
{"formula": "LaCoRhGa2", "space_group": "P2_1/m", "property": "Bader charges", "method": {"name": "r²SCAN, with Bader's analysis of the density", "program": "our DFT code", "known_error": "In our tests on over 100 crystals, our DFT code's and VASP's mean charges of an element differed by 0.01 e in the median, and by about 0.3 e at most, in perchlorates, where our DFT code's match a calculation with all the electrons."}, "notes": ["Sites are numbered by element in the order of the structure's list, and are given only where an element's atoms differ by 0.05 e or more.", "A Bader charge is not an oxidation state: in a salt it's usually smaller, and in an alloy it also counts how the atoms share the space.", "Our own script averages the atoms' charges, and gives any maximum of the density on a bond between two like atoms of a non-metal or metalloid to those atoms.", "Electrons between the atoms, as in an electride, count as an atom's unless the density has a maximum there.", "The remaining notes are on the crystal's structure and ground state.", "r²SCAN puts the magnetic metals Cr, Fe and Co too low in energy beside many of their compounds, so one that has been made can seem unstable, most of all where that element is among its competing phases.", "r²SCAN can give a metal moments that are too large, or that the real one lacks, and can choose the wrong order."], "structure": {"cell": {"a": 4.426, "b": 4.315, "c": 9.445, "beta": 90.32}, "sites": [["La", "2e", 0.2335, 0.25, 0.2586], ["Co", "2e", 0.1813, 0.25, 0.8959], ["Rh", "2e", 0.7472, 0.25, 0.5013], ["Ga", "2e", 0.2495, 0.25, 0.636], ["Ga", "2e", 0.6974, 0.25, 0.9979]], "relaxed_in": "r²SCAN", "starting_structure": "a calculated one from the Open Quantum Materials Database"}, "values": {"mean_charges_e": {"La": 1.53, "Co": -0.52, "Rh": -0.84, "Ga": -0.08}, "charges_of_unlike_sites_e": {"Ga1": 0.04, "Ga2": -0.2}, "mean_basin_volumes_Å3": {"La": 20.9, "Co": 16.6, "Rh": 19.8, "Ga": 16.4}}, "ground_state": {"method": "r²SCAN", "program": "our DFT code", "energy_above_hull_meV_per_atom": 113, "magnetic_order": "antiferromagnetic"}, "notes_on_the_results": {"notes": ["The remaining notes are on the crystal's structure and ground state.", "The crystal's relaxation began in space group P4/nmm with 10 atoms in the primitive cell, and didn't keep that symmetry."]}, "run_times": {"this_property": ["Our DFT code, r²SCAN single point with Bader charges (20 atoms, 256 k-points, spin-polarised): 5.3 min on 16 vCPUs (AMD EPYC)."]}}